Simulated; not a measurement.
{"material": "amorphous La₀.₈Y₀.₂O₁.₀₉N₀.₂₇ on monolayer MoSe₂", "family": "amorphous insulators on monolayer channels", "design": {"channel": "MoSe2", "host": "La", "guest": "Y", "share": 0.2, "nitrogen": 0.2}, "what": "one periodic stack of amorphous La₀.₈Y₀.₂O₁.₀₉N₀.₂₇ and monolayer MoSe₂, with two interfaces", "formula": "La36Mo12Y9H8N13O52Se24", "method": "A stack is periodic, with one perfect trigonal prismatic sheet of 12 formula units between the two faces of a film of the insulator. The film was melted and quenched alone by the learned potential PET-MAD, with every mass set to 25 u, and four hydrogens on each face, which extra anions balance (two H₂O in an oxide). Restraints kept it within 21 Å, the anions apart, and each hydrogen on an anion near its face. That potential, with D3's dispersion, laid the sheet on the film and set the stack's height. Then r²SCAN+rVV10 relaxed its atoms for up to about eight steps at Γ, and r²SCAN at one other k-point lined up the sheet and the film's middle by the potentials at their atoms. The insulator's edges are medians over 6 cells of the glass alone, which PET-MAD quenched and r²SCAN relaxed. They are from PBE0 with 1/ε∞ of exact exchange, in one snapshot of PET-MAD's zero-point and 300 K vibrations. The sheet is cut from the 2H crystal, as r²SCAN+rVV10 relaxes that. Its edges are the free sheet's in HSE06, each moved as spin–orbit coupling moves r²SCAN's. The code is our DFT code, but for the crystal, the spin–orbit shifts and the glass's ε∞, which are VASP's.", "check_against_measurements": {"summary": "This method failed its check, against 20 barriers for holes by photoemission on MoS₂ and WS₂ of one or more layers. A change of insulator was 1.31 eV off (root mean square), where 0.5 was allowed and predicting no change gives 1.28. The values were 1.0 eV off, and the worst, one each of TiO₂ and ZnO, 2.5 eV. Three changes of channel on silica were 0.95 eV off, against 0.57. Six conduction edges by internal photoemission were from 0.4 eV too low to 1.4 eV too high. These figures are from before hydrogen was tethered to the anions in the melt. The channel's gap, which the barrier for electrons subtracts, is unchecked, as are the density, the permittivity and the bonds.", "properties": {}}, "caveats": ["The barriers rest on the dipoles of the film's faces, which the potential and the assumed amount of hydrogen set, and the standard errors leave that out. The potential feels no long-range field, and nothing keeps a film unpolarised. So a stack's barriers are for the film's middle, between faces whose own can differ by 2 eV. An insulator that is grown on a sheet may meet it quite differently, and its screening of the sheet's gap isn't included.", "A stack has a gap if r²SCAN gives it over 0.3 eV at its one k-point. The others are averaged in, and the mean is unsound if they are the majority.", "By our own rule, a cell is partly crystallised if its cations' strongest Bragg peak is over half a perfect crystal's. Glassy ones have 0.15 to 0.4 of it, and some lie between.", "The hybrid's gaps of these glasses can miss those of real films by about 2 eV either way. Silica's is 9.9 eV against a measured 8.9 (Afanas'ev and Stesmans, 2000).", "The quick quench leaves defects in some films, such as molecules of water, or silicon with under four anions."], "this_stack": {"electron_barrier_ev": null, "hole_barrier_ev": null, "r2scan_gap_at_one_k_point_ev": 0.009}, "mean_of_all_stacks": {"electron_barrier_ev": null, "hole_barrier_ev": null, "percent_with_a_gap": 6.25}, "partly_crystallised": false, "strongest_bragg_peak_of_the_cations": 0.432, "closest_pair_across_without_hydrogen": {"atoms": "Se–O", "angstrom": 3.13}, "hydrogens_on_no_anion": 0, "oxygens_with_two_or_more_hydrogens": 0, "quench_ps": 15.0, "structure_from_learned_potential": {"lattice_angstrom": [[11.46, 0.0, 0.0], [-5.73, 9.924, 0.0], [0.0, 0.0, 25.435]], "sites_fractional": [["Mo", 0.1608, 0.6816, 0.0558], ["Se", 0.8285, 0.3485, 0.9888], ["Se", 0.8274, 0.3478, 0.1194], ["Mo", 0.3305, 0.0146, 0.0549], ["Se", 0.9962, 0.6825, 0.9897], ["Se", 0.9926, 0.6795, 0.1209], ["Mo", 0.1614, 0.1826, 0.0545], ["Se", 0.8297, 0.848, 0.9892], ["Se", 0.8237, 0.8444, 0.1183], ["Mo", 0.325, 0.5122, 0.0542], ["Se", 0.9947, 0.1818, 0.989], ["Se", 0.994, 0.1831, 0.1182], ["Mo", 0.4949, 0.849, 0.0547], ["Se", 0.16, 0.5166, 0.9903], ["Se", 0.1609, 0.514, 0.1202], ["Mo", 0.4929, 0.3456, 0.0532], ["Se", 0.162, 0.0145, 0.9919], ["Se", 0.1633, 0.015, 0.1187], ["Mo", 0.661, 0.6797, 0.053], ["Se", 0.3265, 0.3468, 0.9881], ["Se", 0.328, 0.3486, 0.119], ["Mo", 0.8276, 0.0147, 0.0541], ["Se", 0.4909, 0.679, 0.99], ["Se", 0.4947, 0.6798, 0.1181], ["Mo", 0.6621, 0.1814, 0.0538], ["Se", 0.3266, 0.8464, 0.9899], ["Se", 0.3294, 0.8478, 0.1205], ["Mo", 0.8285, 0.5142, 0.0539], ["Se", 0.494, 0.1795, 0.9885], ["Se", 0.4971, 0.1819, 0.1188], ["Mo", 0.9937, 0.8462, 0.0553], ["Se", 0.6612, 0.5128, 0.9879], ["Se", 0.6594, 0.5124, 0.117], ["Mo", 0.9939, 0.3487, 0.0543], ["Se", 0.6613, 0.0143, 0.9891], ["Se", 0.6619, 0.0156, 0.1196], ["O", 0.7717, 0.4792, 0.3363], ["La", 0.3334, 0.4781, 0.3652], ["La", 0.6955, 0.0384, 0.8496], ["La", 0.1741, 0.6213, 0.5862], ["N", 0.4549, 0.7513, 0.3345], ["La", 0.9414, 0.2582, 0.5728], ["O", 0.0796, 0.6515, 0.5042], ["O", 0.5548, 0.4356, 0.8006], ["La", 0.453, 0.2967, 0.7182], ["N", 0.28, 0.153, 0.7726], ["O", 0.7499, 0.5781, 0.2388], ["O", 0.6317, 0.7547, 0.7141], ["O", 0.878, 0.5372, 0.8519], ["La", 0.7154, 0.162, 0.4693], ["La", 0.027, 0.6914, 0.7132], ["O", 0.066, 0.0273, 0.4212], ["La", 0.5646, 0.8953, 0.575], ["O", 0.663, 0.1494, 0.5622], ["O", 0.9975, 0.2531, 0.2984], ["O", 0.8252, 0.8772, 0.3544], ["O", 0.4576, 0.486, 0.6773], ["O", 0.632, 0.8622, 0.2451], ["La", 0.0344, 0.457, 0.844], ["O", 0.9626, 0.467, 0.7561], ["Y", 0.0308, 0.3488, 0.7128], ["La", 0.757, 0.9913, 0.6952], ["Y", 0.6553, 0.6519, 0.7803], ["Y", 0.9917, 0.1225, 0.3669], ["La", 0.3783, 0.7077, 0.8679], ["O", 0.4174, 0.6544, 0.5798], ["N", 0.6456, 0.333, 0.4694], ["N", 0.7708, 0.5828, 0.7215], ["O", 0.6304, 0.8109, 0.8805], ["La", 0.6231, 0.8211, 0.3988], ["O", 0.3095, 0.6359, 0.4349], ["La", 0.1956, 0.8921, 0.5086], ["La", 0.8016, 0.8142, 0.2665], ["La", 0.9759, 0.6043, 0.2762], ["O", 0.2145, 0.7353, 0.2643], ["O", 0.1027, 0.8408, 0.6366], ["La", 0.5795, 0.349, 0.2795], ["La", 0.4006, 0.6949, 0.2458], ["Y", 0.7483, 0.4213, 0.7833], ["O", 0.4296, 0.6091, 0.7953], ["O", 0.6052, 0.8186, 0.4917], ["N", 0.1923, 0.5029, 0.6619], ["O", 0.6285, 0.2505, 0.7304], ["N", 0.2732, 0.8123, 0.7245], ["La", 0.8687, 0.3255, 0.3433], ["O", 0.8344, 0.796, 0.8334], ["La", 0.0366, 0.0383, 0.7837], ["La", 0.3111, 0.1205, 0.3878], ["O", 0.4787, 0.9292, 0.833], ["La", 0.6806, 0.6373, 0.6457], ["O", 0.3151, 0.1242, 0.4841], ["N", 0.1307, 0.3179, 0.4133], ["O", 0.8154, 0.0401, 0.7846], ["O", 0.4649, 0.3523, 0.3546], ["La", 0.2989, 0.952, 0.7981], ["La", 0.3188, 0.3768, 0.8234], ["O", 0.238, 0.4794, 0.8772], ["La", 0.5966, 0.0193, 0.3], ["O", 0.0413, 0.9521, 0.5332], ["O", 0.3568, 0.2103, 0.2297], ["Y", 0.4196, 0.5933, 0.497], ["O", 0.5226, 0.5881, 0.4202], ["La", 0.7152, 0.3018, 0.6443], ["O", 0.142, 0.9752, 0.8692], ["O", 0.8187, 0.6967, 0.4638], ["O", 0.7745, 0.274, 0.8512], ["La", 0.9736, 0.8081, 0.3933], ["O", 0.1683, 0.1279, 0.3176], ["O", 0.1705, 0.4499, 0.532], ["Y", 0.0994, 0.4853, 0.4528], ["La", 0.1427, 0.192, 0.4931], ["N", 0.3853, 0.0171, 0.322], ["La", 0.3927, 0.6857, 0.71], ["La", 0.2662, 0.7637, 0.3629], ["O", 0.2022, 0.8843, 0.417], ["N", 0.0052, 0.7985, 0.2984], ["O", 0.0589, 0.8313, 0.7814], ["O", 0.8839, 0.0909, 0.5022], ["N", 0.7434, 0.0982, 0.3766], ["O", 0.3871, 0.3952, 0.5239], ["Y", 0.0172, 0.9767, 0.6203], ["La", 0.3442, 0.9609, 0.6531], ["La", 0.2181, 0.964, 0.2615], ["La", 0.3022, 0.4103, 0.6106], ["O", 0.0525, 0.5558, 0.3653], ["La", 0.6537, 0.4871, 0.4112], ["La", 0.4935, 0.2692, 0.5404], ["O", 0.5228, 0.9064, 0.6621], ["O", 0.9769, 0.0159, 0.7001], ["O", 0.6766, 0.4659, 0.587], ["La", 0.8448, 0.5199, 0.5226], ["O", 0.3239, 0.4783, 0.2712], ["N", 0.979, 0.0146, 0.2229], ["N", 0.7886, 0.8694, 0.601], ["O", 0.8994, 0.3564, 0.4865], ["O", 0.7011, 0.2449, 0.2776], ["O", 0.9331, 0.4645, 0.5955], ["O", 0.4475, 0.1946, 0.6339], ["Y", 0.999, 0.7464, 0.8601], ["O", 0.1129, 0.1945, 0.5915], ["O", 0.107, 0.3071, 0.7873], ["Y", 0.8274, 0.8773, 0.5144], ["O", 0.1713, 0.7007, 0.8532], ["O", 0.3414, 0.8689, 0.569], ["La", 0.1628, 0.2591, 0.2489], ["N", 0.8592, 0.2154, 0.6598], ["H", 0.0002, 0.9798, 0.1893], ["H", 0.9159, 0.0468, 0.209], ["H", 0.7374, 0.5729, 0.2011], ["H", 0.3774, 0.2181, 0.1925], ["H", 0.781, 0.8165, 0.8575], ["H", 0.6515, 0.7842, 0.9135], ["H", 0.1779, 0.0247, 0.9012], ["H", 0.7609, 0.323, 0.8792]]}, "structure_after_r2scan": {"lattice_angstrom": [[11.46, 0.0, 0.0], [-5.73, 9.924, 0.0], [0.0, 0.0, 25.435]], "sites_fractional": [["Mo", 0.155, 0.7097, 0.0523], ["Se", 0.8256, 0.3785, 0.9854], ["Se", 0.8233, 0.378, 0.1166], ["Mo", 0.3268, 0.0441, 0.0507], ["Se", 0.9921, 0.7109, 0.9855], ["Se", 0.9892, 0.7095, 0.1178], ["Mo", 0.1589, 0.2149, 0.0519], ["Se", 0.8267, 0.8788, 0.986], ["Se", 0.8193, 0.8729, 0.1148], ["Mo", 0.3167, 0.5359, 0.0516], ["Se", 0.9903, 0.2115, 0.9861], ["Se", 0.9896, 0.2114, 0.1167], ["Mo", 0.4937, 0.8821, 0.0516], ["Se", 0.1548, 0.5443, 0.9863], ["Se", 0.1555, 0.5433, 0.118], ["Mo", 0.4868, 0.3758, 0.0501], ["Se", 0.1579, 0.0467, 0.9879], ["Se", 0.1603, 0.0442, 0.1152], ["Mo", 0.6563, 0.709, 0.0494], ["Se", 0.3216, 0.3755, 0.9848], ["Se", 0.3243, 0.3766, 0.1178], ["Mo", 0.8221, 0.0442, 0.0513], ["Se", 0.4829, 0.7065, 0.9879], ["Se", 0.4889, 0.7086, 0.1149], ["Mo", 0.6604, 0.2096, 0.0503], ["Se", 0.3232, 0.8753, 0.9862], ["Se", 0.3247, 0.8778, 0.1171], ["Mo", 0.8263, 0.5452, 0.0505], ["Se", 0.4919, 0.2103, 0.985], ["Se", 0.4946, 0.2119, 0.1146], ["Mo", 0.9902, 0.8741, 0.0513], ["Se", 0.6568, 0.5418, 0.9846], ["Se", 0.6555, 0.5425, 0.1137], ["Mo", 0.9904, 0.3785, 0.0516], ["Se", 0.6582, 0.0435, 0.985], ["Se", 0.6586, 0.0452, 0.1174], ["O", 0.7678, 0.478, 0.3386], ["La", 0.3309, 0.4687, 0.3662], ["La", 0.6968, 0.0302, 0.8481], ["La", 0.1807, 0.6124, 0.59], ["N", 0.4558, 0.743, 0.3329], ["La", 0.9521, 0.2573, 0.5745], ["O", 0.0835, 0.6433, 0.5079], ["O", 0.5623, 0.4239, 0.8007], ["La", 0.4488, 0.284, 0.719], ["N", 0.2822, 0.1418, 0.7785], ["O", 0.743, 0.5742, 0.2386], ["O", 0.645, 0.7475, 0.7157], ["O", 0.8745, 0.5178, 0.8527], ["La", 0.7182, 0.1577, 0.472], ["La", 0.0308, 0.6693, 0.7112], ["O", 0.0549, 0.0154, 0.4246], ["La", 0.5703, 0.8928, 0.5758], ["O", 0.6428, 0.1428, 0.5647], ["O", 0.9957, 0.249, 0.3008], ["O", 0.8168, 0.8645, 0.3557], ["O", 0.4675, 0.4838, 0.6825], ["O", 0.6332, 0.8596, 0.2421], ["La", 0.0385, 0.4374, 0.8417], ["O", 0.9573, 0.4349, 0.755], ["Y", 0.0324, 0.3133, 0.7127], ["La", 0.7594, 0.9814, 0.694], ["Y", 0.6561, 0.6382, 0.7812], ["Y", 0.9873, 0.1176, 0.3701], ["La", 0.3792, 0.6966, 0.8645], ["O", 0.4293, 0.6463, 0.5861], ["N", 0.6528, 0.3275, 0.4708], ["N", 0.7786, 0.5627, 0.7209], ["O", 0.6338, 0.8048, 0.8804], ["La", 0.6184, 0.814, 0.4015], ["O", 0.3119, 0.6339, 0.4356], ["La", 0.1932, 0.8819, 0.5099], ["La", 0.8015, 0.8108, 0.268], ["La", 0.9727, 0.5973, 0.2785], ["O", 0.2147, 0.7286, 0.2629], ["O", 0.109, 0.8393, 0.6403], ["La", 0.5748, 0.3458, 0.2819], ["La", 0.4011, 0.6865, 0.2468], ["Y", 0.7473, 0.3988, 0.7839], ["O", 0.4352, 0.5961, 0.7955], ["O", 0.6062, 0.8072, 0.4952], ["N", 0.193, 0.4746, 0.663], ["O", 0.6156, 0.2295, 0.7311], ["N", 0.2659, 0.7826, 0.7217], ["La", 0.8626, 0.3202, 0.346], ["O", 0.836, 0.783, 0.8334], ["La", 0.0381, 0.0294, 0.7835], ["La", 0.3069, 0.1108, 0.3886], ["O", 0.4773, 0.9205, 0.8332], ["La", 0.6861, 0.6301, 0.6453], ["O", 0.3152, 0.114, 0.4841], ["N", 0.1318, 0.3118, 0.416], ["O", 0.8216, 0.0336, 0.7843], ["O", 0.4615, 0.3442, 0.3572], ["La", 0.2981, 0.9378, 0.7964], ["La", 0.3249, 0.3637, 0.8263], ["O", 0.2431, 0.4688, 0.8807], ["La", 0.5974, 0.014, 0.3001], ["O", 0.0449, 0.948, 0.537], ["O", 0.3533, 0.2008, 0.229], ["Y", 0.4187, 0.5855, 0.4997], ["O", 0.5186, 0.5818, 0.422], ["La", 0.7274, 0.3034, 0.6475], ["O", 0.1514, 0.9434, 0.8728], ["O", 0.8222, 0.6901, 0.4682], ["O", 0.7832, 0.2625, 0.8571], ["La", 0.9687, 0.7986, 0.3948], ["O", 0.1637, 0.123, 0.32], ["O", 0.1852, 0.4536, 0.5324], ["Y", 0.1025, 0.4825, 0.4548], ["La", 0.1495, 0.1874, 0.4942], ["N", 0.3827, 0.0077, 0.3223], ["La", 0.3999, 0.6648, 0.7053], ["La", 0.2656, 0.7564, 0.364], ["O", 0.1977, 0.874, 0.4179], ["N", 0.0053, 0.7927, 0.299], ["O", 0.0593, 0.82, 0.7776], ["O", 0.8731, 0.0798, 0.508], ["N", 0.7405, 0.0921, 0.3781], ["O", 0.3926, 0.3882, 0.523], ["Y", 0.031, 0.9814, 0.6229], ["La", 0.3489, 0.9555, 0.6524], ["La", 0.2203, 0.9529, 0.2615], ["La", 0.3141, 0.3961, 0.6115], ["O", 0.0513, 0.5511, 0.3672], ["La", 0.6491, 0.4802, 0.415], ["La", 0.4959, 0.2545, 0.5414], ["O", 0.5239, 0.8947, 0.6635], ["O", 0.0033, 0.0605, 0.6997], ["O", 0.6733, 0.4527, 0.5897], ["La", 0.8486, 0.5131, 0.5255], ["O", 0.3283, 0.4697, 0.271], ["N", 0.9786, 0.0091, 0.2193], ["N", 0.799, 0.8625, 0.6064], ["O", 0.9065, 0.3518, 0.4917], ["O", 0.6964, 0.2414, 0.2795], ["O", 0.9402, 0.47, 0.6023], ["O", 0.4022, 0.1811, 0.6343], ["Y", 0.9988, 0.7283, 0.8552], ["O", 0.1169, 0.1923, 0.5901], ["O", 0.1124, 0.2938, 0.7922], ["Y", 0.8327, 0.8722, 0.5175], ["O", 0.1688, 0.6811, 0.8483], ["O", 0.3443, 0.8615, 0.5701], ["La", 0.1592, 0.2492, 0.2516], ["N", 0.8551, 0.2035, 0.658], ["H", 0.0029, 0.9692, 0.1883], ["H", 0.9139, 0.0367, 0.2033], ["H", 0.7261, 0.5686, 0.2011], ["H", 0.3754, 0.211, 0.1921], ["H", 0.7835, 0.8083, 0.8561], ["H", 0.6522, 0.7683, 0.9113], ["H", 0.2014, 0.0065, 0.9001], ["H", 0.7845, 0.3358, 0.877]]}, "definitions": "The barrier for holes is the channel's valence edge less the insulator's, and that for electrons is the insulator's conduction edge less the channel's. By our own rule, the glass's valence edge passes over one filled level for every 20 anions, which in oxides usually puts it 0.2 to 0.7 eV under the highest, and with nitrogen can put it further. Its conduction edge passes over up to as many empty levels that are spread over fewer than ten atoms.", "notes_on_the_results": {"why_null": "Most of this design's stacks have no gap, so charge can cross their interfaces and pin the line-up. The mean barriers are left null, as are those of each stack with no gap."}, "run_times": ["r²SCAN and HSE06 on the channel in our DFT code, 2 runs (3 to 12 atoms): 10 to 58 s each on 16 vCPUs (AMD EPYC).", "melt, quench and vibrations of the glass with PET-MAD, 6 runs (92 atoms): 670 to 2,050 s each on 4 vCPUs (AMD EPYC, Intel Xeon).", "r²SCAN relaxation of the glass in our DFT code, 6 runs (92 atoms): 387 to 1,083 s each on 16 vCPUs (AMD EPYC, Intel Xeon).", "levels of the glass in our DFT code, once with HSE06 and twice with dielectric-dependent PBE0, 6 runs (92 atoms): 293 to 588 s each on 16 vCPUs (AMD EPYC, Intel Xeon).", "melt and quench of the film with PET-MAD, 16 runs (118 atoms): 1,355 to 2,340 s each on 4 vCPUs (AMD EPYC).", "relaxation of the sheet on the film with PET-MAD and D3, 16 runs (154 atoms): 227 to 676 s each on 4 vCPUs (AMD EPYC, Intel Xeon).", "r²SCAN+rVV10 relaxation of the stack in our DFT code, 16 runs (154 atoms): 108 to 465 s each on 16 vCPUs (AMD EPYC, Intel Xeon)."]}